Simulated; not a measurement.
{"formula": "Mg2RuO4", "space_group": "P4_122", "property": "refractive index and optical absorption", "method": {"name": "r²SCAN by independent particles, moved to HSE06's gap, without excitons, local fields, phonons or spin–orbit coupling", "program": "dft", "known_error": "We have no test on magnets, and in our tests on 54 other crystals with direct gaps over 1.2 eV, it missed the refractive index measured below the gap by 3% on average."}, "notes": ["In a magnet one shift for all transitions is crude, and those within an ion's own shell, which colour many such crystals, are missing.", "The onsets share the error of HSE06's gap. In our one test on a magnet of a 4d or 5d metal HSE06's gap was about 2 eV wider than the measured one, and in 44 magnetic insulators of 3d metals it missed by 0.7 eV on average.", "The remaining notes are on the crystal's structure and ground state.", "r²SCAN can choose the wrong magnetic order, or give one to a crystal that really has none."], "caution": "Some of these results are doubtful; see the notes after them.", "values": {"refractive_index_at_long_wavelengths": 2.76, "electronic_permittivity": 7.61, "refractive_index_at_589_nm": 1.6, "refractive_index_at_589_nm_by_polarisation": {"across c": 1.79, "along c": 1.13}, "birefringence_at_long_wavelengths": 0.354, "birefringence_at_589_nm": 0.658, "abbe_number": null, "onset_of_direct_absorption_at_1_per_μm_eV": 1.14, "onset_above_band_gap_eV": 0.02, "onset_of_direct_absorption_at_10_per_μm_eV": 1.18, "direct_absorption_at_589_nm_per_μm": 3.6, "efficiency_of_an_ideal_solar_cell_0.5_μm_thick_by_direct_absorption_percent": 32.0}, "structure": {"cell": {"a": 6.005, "c": 8.397}, "sites": [["Mg", "4a", 0, 0.2553, 0], ["Mg", "4c", 0.2376, 0.2376, 0.375], ["Ru", "4b", 0.5, 0.2622, 0], ["O", "8d", 0.0352, 0.2616, 0.7547], ["O", "8d", 0.2538, 0.4932, 0.993]], "relaxed_in": "r²SCAN", "starting_structure": "a calculated one from the Alexandria database"}, "ground_state": {"method": "r²SCAN", "program": "dft", "energy_above_hull_meV_per_atom": 35, "magnetic_order": "antiferromagnetic"}, "notes_on_the_results": {"notes": ["Every transition is moved up by 0.56 eV, which makes the least direct gap 1.14 eV, as in HSE06. That is also its band gap, to within 0.02 eV.", "The transition across r²SCAN's least direct gap is weak: its Kane energy 2|p|²/m is 0.04 eV, as a mean over polarisations (0.05 across c and 0.00 along c). That is summed over the 3 transitions within about 0.03 eV of the lowest. No transition at that point up to 3.0 eV higher has a mean Kane energy of 1 eV. But absorption is strong just above that gap, so the transition across the least direct gap doesn't describe the edge.", "The polarisations' onsets lie close together: their spread, from where one reaches 1 per μm to where all do, is 0.01 eV.", "Up to 8 eV, the mean ε₂, smoothed, has peaks of 14 at 1.3 eV, 1.1 at 2.6 eV, 3.9 at 4.1 eV and 6.9 at 6.4 eV.", "Light of 589 nm lies above the direct gap, so the index there is the real part of a complex one, which we haven't tested and which can change fast with the wavelength. The mean index rises by 1.1650 from 656 to 486 nm, for an Abbe number of 0.5, which doesn't count, since the crystal absorbs at or near those wavelengths.", "Sunlight (AM1.5G) offers 43.7 mA/cm² above the band gap of 1.12 eV, of which a film 500 nm thick on a mirror, with no reflection at its front, absorbs 41.9. With only the radiative loss of a perfect absorber with that gap, a film's efficiency would be 32.0%.", "HSE06 can hold up moments and open a false gap in a compound of a 4d or 5d metal that is really a metal, as many ruthenates and molybdates are.", "The remaining notes are on the crystal's structure and ground state.", "Without a U, the gap in r²SCAN of a compound with moments on an open d shell can be several times too narrow.", "The ground state leaves out spin–orbit coupling, which is strong on Ru, and can change or remove the moments, and with them the order and any gap."]}, "run_times": {"this_property": ["HSE06 single point with band energies (56 atoms, 8 k-points, bands at 4 k-points, spin-polarised): 4.5 min on 32 vCPUs (AMD EPYC).", "r²SCAN single point with independent-particle optics, 2 runs (56 atoms, 90 k-points, spin-polarised): 3.0 min (1 k-point for the optics, 108 empty bands) and 80 min (182 empty bands) on 16 vCPUs (AMD EPYC).", "Together these used 24 vCPU-hours."]}}